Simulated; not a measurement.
{"formula": "InGa3O6", "space_group": "Cm", "property": "point defect", "of": {"defect": "interstitial Ga"}, "method": {"name": "HSE06 supercell at one k-point, with the atoms held where r²SCAN left them after a search in PBEsol, and corrected for its size", "program": "VASP 6.6.1, with our DFT code for the band gap and the permittivities, and pydefect 0.10.1 for the correction", "known_error": "This sort of defect wasn't checked systematically, but donors' levels deeper than 0.1 eV were 0.3 eV from measured ones on average, and anion vacancies' 0.5 eV."}, "notes": ["Charges from +3 to +1 were calculated, in a supercell of 90 atoms whose images lie 9.5 Å apart. There, at one mean-value k-point, away from Γ, VASP relaxed five defect structures with PBEsol, and then, with r²SCAN, the best at each charge that the defect held. A relaxation stops, often at its first step in the second functional, once it is predicted to gain under 4 meV more in the first or 8 meV in the second, and that gain is counted. One that runs out of steps may have up to 50 meV left. The size correction (after Kumagai and Oba) uses a static permittivity of 10.1 to 19.0 by axis.", "Only its likeliest places were calculated, so a lower one may have been missed. Only the nearest neighbours are listed, so longer bonds may be left out.", "The remaining notes are on the crystal's structure and ground state.", "The gap of an oxide of Zn, Cd, In or tetravalent Sn in r²SCAN is often half the real one."], "caution": "Some of these results are doubtful; see the notes after them.", "values": {"host_band_gap_eV": 3.35, "stable_charges": [3, 2, 1, 0], "further_charges_may_be_stable": true, "transition_levels": [{"charges": "+3/+2", "above_valence_band_eV": 3.18, "below_conduction_band_eV": 0.17, "kind": "shallow donor"}, {"charges": "+2/+1", "above_valence_band_eV": 3.27, "below_conduction_band_eV": 0.08, "kind": "shallow donor"}, {"charges": "+1/0", "above_valence_band_eV": 3.33, "below_conduction_band_eV": 0.02, "kind": "shallow donor"}]}, "structure": {"cell": {"a": 11.506, "b": 3.174, "c": 6.763, "beta": 109.02}, "sites": [["In", "2a", 0, 0, 0], ["Ga", "2a", 0.2506, 0, 0.656], ["Ga", "2a", 0.4943, 0, 0.5226], ["Ga", "2a", 0.7876, 0, 0.2452], ["O", "2a", 0.3602, 0, 0.9164], ["O", "2a", 0.3065, 0, 0.4133], ["O", "2a", 0.6669, 0, 0.5822], ["O", "2a", 0.6329, 0, 0.074], ["O", "2a", 0.9572, 0, 0.291], ["O", "2a", 0.9924, 0, 0.6826]], "relaxed_in": "r²SCAN", "starting_structure": "a calculated one from the Alexandria database"}, "ground_state": {"method": "r²SCAN", "program": "our DFT code", "energy_above_hull_meV_per_atom": 96, "magnetic_order": "none"}, "notes_on_the_results": {"notes": ["The perfect crystal gains by a distortion that a defect or a carrier set off in another calculation, so it is probably unstable at 0 K, and these numbers are for the undistorted form.", "VASP then ran HSE06 on two of the defect's structures and on the perfect cell, with the atoms held. Those are the states that were stable in r²SCAN or might become so, and the hybrid hasn't tested any other charge. The valence-band top is the perfect cell's highest level, moved by r²SCAN's step from its k-point to the true top, and the gap of 3.3 eV is HSE06's by our DFT code.", "As the Fermi level rises through the gap, the defect's charge goes from +3 to +2, then +1, then 0. (+3/+2) is shallow: no deeper state of its electron was found, and a hydrogen-like model with a calculated band mass of 0.25 free-electron masses binds it by roughly 0.17 eV. (+2/+1) is shallow: no deeper state of its electron was found, and a hydrogen-like model with a calculated band mass of 0.25 free-electron masses binds it by roughly 0.077 eV. (+1/0) is shallow: no supercell had that charge, and a hydrogen-like model with a calculated band mass of 0.25 free-electron masses binds it by roughly 0.019 eV. No negative state was found to be stable in the gap.", "Counting from the valence-band top, the study from r²SCAN's energies, in the same gap, has (+3/+2) shallow, about 0.17 eV from the conduction-band bottom by a hydrogen-like model; (+2/+1) shallow, about 0.077 eV from the conduction-band bottom by a hydrogen-like model; (+1/0) shallow, about 0.019 eV from the conduction-band bottom by a hydrogen-like model.", "At a charge of +3, it has 6 O at 1.93 to 2.12 Å, and one Ga atom has moved 0.9 Å away from it.", "In HSE06 some of the charge is in a band at a charge of +2, so that state is left out.", "At a charge of +3 at least one starting structure didn't settle, or rearranged the whole cell, and is left out. No run was made at a charge of 0, so a deeper state there isn't ruled out. No run was made at a negative charge, since the search stops where PBEsol shows no level of the defect's own for more electrons, so such a state isn't ruled out.", "These further numbers aren't settled. A state at a charge of +2 isn't counted, since some of the charge is in a band. If it is counted, then by HSE06's own states, at +3 and +2, (+3/+2) lies 2.71 eV inside the conduction band. A level so far inside a band says little of the defect, since one of its two states is then far from the lowest at its charge. The energy of so spread an electron depends on the cell. At its one k-point, the perfect crystal's lowest empty level lies 0.80 eV above the conduction-band bottom, and the electron gains up to 0.12 eV by exchange with itself.", "A shallow level's depth isn't the hybrid's own, since the model takes its mass and permittivity from the study in r²SCAN. HSE06 often makes so wide a gap too narrow, by a few tenths of an eV or, in the widest, by over 2 eV, so levels may lie further from one edge or both than is given, and one just inside the true gap may be missed.", "The remaining notes are on the crystal's structure and ground state.", "The crystal's relaxation moved far from the starting structure."]}, "run_times": {"this_property": ["Our DFT code, r²SCAN single point (10 atoms, 96 k-points): 8 s on 4 vCPUs (AMD EPYC).", "Our DFT code, HSE06 single point with band energies (10 atoms, 96 k-points, bands at 3 k-points): 15 min on 16 vCPUs (AMD EPYC).", "Our DFT code, r²SCAN single point with band energies (10 atoms, 225 k-points, bands at 4 k-points): 11 s on 4 vCPUs (AMD EPYC).", "Our DFT code, r²SCAN DFPT Γ-point phonons, permittivity and Born charges with their ground state (10 atoms, 135 k-points, further k-points of its own for the field's response): 41 s on 16 vCPUs (AMD EPYC).", "pydefect, finite-size charge corrections, 9 runs: 2 to 3 s each on 4 vCPUs, summing to 21 s.", "Its runs, timed or not, include those on the perfect crystal, and the semilocal search for the defect's structures."]}}